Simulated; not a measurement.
{"formula": "Yb2O2S", "space_group": "P-3m1", "property": "band gap and magnetic moments under pressure", "method": {"name": "r²SCAN, from cells of slightly less and more volume with the shape and atoms relaxed, at 0 K", "program": "dft", "known_error": "In our tests of r²SCAN on nine mostly stiff crystals without moments, the gap's dE/d ln V was on average 1.0 eV from the measured one and its dE/dP 7 meV per GPa, though a soft crystal's error per GPa can be many times that, and those tests say nothing of a magnet's slopes."}, "notes": ["The remaining notes are on the crystal's structure and ground state.", "r²SCAN binds trivalent Yb too weakly, by about 0.6 eV for each Yb atom beyond its usual error, and divalent YbCl₂ by 0.4, in our tests against measurement. It also puts Yb's filled 4f levels too high, which narrows the gap of a compound of divalent Yb or closes it.", "The ground state's two gaps alone don't show whether spin–orbit coupling has inverted the bands.", "Beside the open 4f shell of trivalent Ce, Eu or Yb, the gap in r²SCAN usually opens at the 4f levels, and was 4 to 8 times too narrow in our tests on five oxides.", "r²SCAN can choose the wrong magnetic order, or give one to a crystal that really has none."], "caution": "Some of these results are doubtful; see the notes after them.", "values": {"gap_slope_with_pressure_meV_per_GPa": null, "gap_slope_with_log_volume_eV": null, "least_direct_gap_slope_with_log_volume_eV": null, "log_moment_slope_with_log_volume": -0.15, "hydrostatic_bulk_modulus_GPa": 127}, "structure": {"cell": {"a": 3.726, "c": 6.475}, "sites": [["Yb", "2d", "1/3", "2/3", 0.2822], ["O", "2d", "1/3", "2/3", 0.6296], ["S", "1a", 0, 0, 0]], "relaxed_in": "r²SCAN", "starting_structure": "a calculated one from the Materials Project"}, "ground_state": {"method": "r²SCAN", "program": "dft", "energy_above_hull_meV_per_atom": 0, "band_gap_eV": 0.07, "band_gap_with_spin_orbit_eV": 0.11, "magnetic_order": "antiferromagnetic", "kind_of_order_is_decided_in_this_method": false}, "notes_on_the_results": {"notes": ["With 1% less and more volume (steps of 0.01 in ln V), and the shape and atoms relaxed, in the same magnetic order, the pressure changes by +1.30 and −1.24 GPa, which is a bulk modulus of 127 GPa. Each 1% of volume changes a by 0.31% and c by 0.38%.", "The r²SCAN gap falls under 0.05 eV, which counts as none, when stretched, so no slope is given. From the squeezed cell to the stretched one, the conduction bands begin 0.097, 0.071 and 0.045 eV above the top of the valence bands.", "The integral of the spin density's size, which is 0.40 μB per atom, changes by +0.13% when squeezed and by −0.18% when stretched, so d ln m/d ln V is −0.15.", "Spin–orbit coupling may invert the bands, and these values, which leave it out, could then be far off.", "The remaining notes are on the crystal's structure and ground state.", "The magnetic order is undecided, since the lowest states are too close to rank with confidence."]}, "run_times": {"this_property": ["r²SCAN relaxation in a fixed cell, 5 runs (10 atoms, 676 k-points, spin-polarised): from 25 s (1 step) to 66 s (4 steps) on 16 vCPUs (AMD EPYC), summing to 3.8 min.", "r²SCAN single point with band energies, 3 runs (10 atoms, 676 k-points, bands at 166 k-points, spin-polarised): 24 to 34 s each on 16 vCPUs (AMD EPYC), summing to 83 s.", "Together these used 83 vCPU-minutes."]}}